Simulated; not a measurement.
{"formula": "Mg14MnCrO16", "space_group": "Pmmm", "property": "electric field gradients and quadrupole couplings", "method": {"name": "r²SCAN+U (U = 1.7 eV on Mn and 1 eV on Cr)", "program": "dft", "known_error": "In our tests on 74 crystals, none a known magnet or with a U, 83 quadrupole couplings lay typically 10% from the measured ones, but small ones can be far off, and in four salts with nearly degenerate d orbitals Fe's Mössbauer splittings were mostly 1.6 to 3 times too large."}, "notes": ["The gradients are for atoms at rest. Vzz is the tensor's principal value of largest size. A coupling is the size of eQVzz/h, for the isotope's tabulated quadrupole moment Q (Stone, IAEA, INDC(NDS)-0833, 2021). A site's number counts its element's sites in the structure's order.", "The gradients are those of the magnetic state, whose order, uneven filling of the orbitals or slight distortion can give a site a gradient or an asymmetry that the structure's symmetry forbids. Where it makes a site's atoms differ, the largest is given. An NQR line leaves out the hyperfine field of that order, which would split it.", "The remaining notes are on the crystal's structure and ground state.", "In our tests on oxides, the gap in r²SCAN with a U missed measured ones by 0.5 eV on average, and was about as often too wide as too narrow.", "r²SCAN+U can choose the wrong magnetic order, or give one to a crystal that really has none.", "With a U, an order of the d orbitals can distort a crystal far more than it really does."], "caution": "Some of these results are doubtful; see the notes after them.", "values": {"sites": {"Mg1": {"Vzz_1e21_V_per_m2": -0.88, "asymmetry": 0.68, "isotope": "25Mg", "quadrupole_coupling_size_MHz": 4.23, "highest_NQR_line_MHz": 1.18}, "Mg2": {"Vzz_1e21_V_per_m2": -0.95, "asymmetry": 0.77, "isotope": "25Mg", "quadrupole_coupling_size_MHz": 4.57, "highest_NQR_line_MHz": 1.26}, "Mg3": {"Vzz_1e21_V_per_m2": -0.27, "asymmetry": 0.72, "isotope": "25Mg", "quadrupole_coupling_size_MHz": 1.31, "highest_NQR_line_MHz": 0.364}, "Mg4": {"Vzz_1e21_V_per_m2": 0.42, "asymmetry": 0.58, "isotope": "25Mg", "quadrupole_coupling_size_MHz": 2.02, "highest_NQR_line_MHz": 0.573}, "Mg5": {"Vzz_1e21_V_per_m2": 0.43, "asymmetry": 0.71, "isotope": "25Mg", "quadrupole_coupling_size_MHz": 2.07, "highest_NQR_line_MHz": 0.574}, "Mg6": {"Vzz_1e21_V_per_m2": 0.4, "asymmetry": 0.16, "isotope": "25Mg", "quadrupole_coupling_size_MHz": 1.91, "highest_NQR_line_MHz": 0.57}, "Mg7": {"Vzz_1e21_V_per_m2": 0.49, "asymmetry": 0.63, "isotope": "25Mg", "quadrupole_coupling_size_MHz": 2.38, "highest_NQR_line_MHz": 0.668}, "Mn": {"Vzz_1e21_V_per_m2": 3.06, "asymmetry": 0.26, "Vzz_axis": "along c (towards a neighbouring O)", "isotope": "55Mn", "quadrupole_coupling_size_MHz": 24.4, "highest_NQR_line_MHz": 7.23}, "Cr": {"Vzz_1e21_V_per_m2": 8.57, "asymmetry": 0.95, "isotope": "53Cr", "quadrupole_coupling_size_MHz": 31.1, "highest_NQR_line_MHz": 17.7}, "O1": {"Vzz_1e21_V_per_m2": 0.31, "asymmetry": 0.18, "isotope": "17O", "quadrupole_coupling_size_MHz": 0.19, "highest_NQR_line_MHz": 0.057}, "O2": {"Vzz_1e21_V_per_m2": 0.89, "asymmetry": 0.6, "isotope": "17O", "quadrupole_coupling_size_MHz": 0.552, "highest_NQR_line_MHz": 0.156}, "O3": {"Vzz_1e21_V_per_m2": 2.6, "asymmetry": 0.23, "isotope": "17O", "quadrupole_coupling_size_MHz": 1.61, "highest_NQR_line_MHz": 0.477}, "O4": {"Vzz_1e21_V_per_m2": -0.67, "asymmetry": 0.34, "isotope": "17O", "quadrupole_coupling_size_MHz": 0.415, "highest_NQR_line_MHz": 0.122}, "O5": {"Vzz_1e21_V_per_m2": 1.64, "asymmetry": 0.06, "isotope": "17O", "quadrupole_coupling_size_MHz": 1.02, "highest_NQR_line_MHz": 0.305}, "O6": {"Vzz_1e21_V_per_m2": -0.027, "asymmetry": 0.62, "isotope": "17O", "quadrupole_coupling_size_MHz": 0.017, "highest_NQR_line_MHz": 0.005}, "O7": {"Vzz_1e21_V_per_m2": 0.41, "asymmetry": 0.42, "isotope": "17O", "quadrupole_coupling_size_MHz": 0.252, "highest_NQR_line_MHz": 0.073}, "O8": {"Vzz_1e21_V_per_m2": -0.39, "asymmetry": 0.75, "isotope": "17O", "quadrupole_coupling_size_MHz": 0.239, "highest_NQR_line_MHz": 0.066}, "O9": {"Vzz_1e21_V_per_m2": 0.29, "asymmetry": 0.6, "isotope": "17O", "quadrupole_coupling_size_MHz": 0.181, "highest_NQR_line_MHz": 0.051}}}, "structure": {"cell": {"a": 4.23, "b": 8.41, "c": 8.563}, "sites": [["Mg", "1a", 0, 0, 0], ["Mg", "1g", 0, 0.5, 0.5], ["Mg", "2o", 0.5, 0.2503, 0], ["Mg", "2p", 0.5, 0.252, 0.5], ["Mg", "2s", 0.5, 0, 0.2476], ["Mg", "2t", 0.5, 0.5, 0.2535], ["Mg", "4u", 0, 0.252, 0.2512], ["Mn", "1c", 0, 0, 0.5], ["Cr", "1e", 0, 0.5, 0], ["O", "1b", 0.5, 0, 0], ["O", "1d", 0.5, 0, 0.5], ["O", "1f", 0.5, 0.5, 0], ["O", "1h", 0.5, 0.5, 0.5], ["O", "2m", 0, 0.2525, 0], ["O", "2n", 0, 0.2545, 0.5], ["O", "2q", 0, 0, 0.2408], ["O", "2r", 0, 0.5, 0.263], ["O", "4v", 0.5, 0.2498, 0.2496]], "relaxed_in": "r²SCAN+U (U = 1.7 eV on Mn and 1 eV on Cr)", "starting_structure": "a calculated one from the Materials Project"}, "ground_state": {"method": "r²SCAN+U", "program": "dft", "energy_above_hull_meV_per_atom": 48, "magnetic_order": "antiferromagnetic"}, "notes_on_the_results": {"notes": ["By Löwdin's projections, Mn's d orbitals hold 5.32 electrons, and dxy + dx²−y² − (dxz + dyz)/2 − dz² is +0.02, with z along the axis of Vzz. These counts move charge from anions to cations, so they compare only between sites with like neighbours, and to about 0.03 electron. A positive imbalance makes Vzz more positive, but uneven p orbitals, which aren't counted, often outweigh it.", "Where the asymmetry is near 1, Vzz's sign and axis say little.", "The remaining notes are on the crystal's structure and ground state.", "The crystal's relaxation began in space group P4/mmm with 32 atoms in the primitive cell, and didn't keep that symmetry.", "The lowest calculated mixture of competing phases rests on the fitted energy of Mn, with which that metal's compounds are usually off by 0.1 eV for each of its atoms, and seldom by over 0.3. Alloys and other metal-rich compounds of Mn are left out in r²SCAN+U, and one of them might lower the mixture.", "In rougher runs, whose k-points may differ, another magnetic order lies only 3.3 meV per Mn or Cr atom above the one that is given, and has a gap in r²SCAN+U that is about 0.6 eV wider.", "The electrons with a U may settle in several states, and this is the lowest that a search found in this cell."]}, "run_times": {"this_property": ["r²SCAN+U single point with electric field gradients (128 atoms, 45 k-points, spin-polarised): 5.3 min on 16 vCPUs (Intel Xeon).", "r²SCAN+U single point (128 atoms, 45 k-points, spin-polarised): 4.2 min on 16 vCPUs (AMD EPYC).", "Together these used 2.5 vCPU-hours."]}}